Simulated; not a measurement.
{"formula": "HfTi2O6", "space_group": "C2/m", "property": "electronic permittivity and Born charges", "method": {"name": "HSE06 perturbation theory, with the ions held, on the structure from r²SCAN", "program": "dft", "known_error": "In our tests of HSE06 on 19 crystals without moments, the electronic permittivity was typically 2% from the measured one, and at worst 35% too low."}, "notes": ["The indices and the reflectance, at normal incidence, hold well below the gap and above the vibrations, and the polarisability is by Clausius and Mossotti's relation. A single permittivity is a mean over directions, and the single index and the reflectance follow from the mean electronic permittivity. The principal indices are listed lowest first, and the birefringence is their spread.", "Tensors have x along a and y in the plane of a and b, and a Born tensor is that of the atom at its site's listed position, with a row for each direction of the field. An element's sites are numbered in the structure's order.", "The values leave out spin–orbit coupling.", "The remaining notes are on the crystal's structure and ground state.", "In a wide-gap oxide of Ti, V, Nb, Ta, Mo or W, the gap in r²SCAN is typically 0 to 15% below the measured edge of absorption, by our tests."], "caution": "Some of these results are doubtful; see the notes after them.", "values": {"electronic_permittivity": 4.86, "refractive_index": 2.2, "principal_refractive_indices": [2.126, 2.236, 2.25], "birefringence": 0.124, "reflectance_below_the_gap": 0.141, "electronic_polarisability_Å3_per_formula_unit": 13.9, "electronic_permittivity_tensor": [[4.89, 0, 0.2], [0, 5.06, 0], [0.2, 0, 4.63]], "born_charges_e": [{"site": "Hf", "mean": 5.92, "tensor": [[5.38, 0, -1.01], [0, 6.01, 0], [0.13, 0, 6.36]]}, {"site": "Ti", "mean": 5.48, "tensor": [[5.73, 0, 0.81], [0, 6.08, 0], [0.31, 0, 4.64]]}, {"site": "O1", "mean": -2.83, "tensor": [[-4.17, 0, 0.72], [0, -1.09, 0], [0.64, 0, -3.22]]}, {"site": "O2", "mean": -2.88, "tensor": [[-1.98, 0, 0.2], [0, -4.99, 0], [0.38, 0, -1.66]]}, {"site": "O3", "mean": -2.73, "tensor": [[-2.27, 0, -1.22], [0, -2.99, 0], [-1.4, 0, -2.94]]}]}, "structure": {"cell": {"a": 9.82, "b": 3.623, "c": 6.628, "beta": 118.74}, "sites": [["Hf", "2a", 0, 0, 0], ["Ti", "4i", 0.1775, 0, 0.6224], ["O", "4i", 0.0216, 0, 0.704], ["O", "4i", 0.2775, 0, 0.3984], ["O", "4i", 0.3585, 0, 0.9076]], "relaxed_in": "r²SCAN", "starting_structure": "a calculated one from the Alexandria database"}, "ground_state": {"method": "r²SCAN", "program": "dft", "energy_above_hull_meV_per_atom": 62, "magnetic_order": "none"}, "notes_on_the_results": {"notes": ["The structure's stability wasn't tested in HSE06. In r²SCAN a vibration at Γ is imaginary, at 100i cm⁻¹."]}, "run_times": {"this_property": ["HSE06 single point (9 atoms, 30 k-points): 7 s on 16 vCPUs (AMD EPYC).", "HSE06 DFPT permittivity and Born charges with their ground state (9 atoms, 30 k-points, further k-points of its own for the field's response): 24 s on 16 vCPUs (AMD EPYC).", "Together these used 8.3 vCPU-minutes."]}}